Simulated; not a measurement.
{"material": "amorphous Mo₇₂Ti₁₆Ta₁₂", "nominal_atomic_percent": {"Mo": 72.0, "Ta": 12.0, "Ti": 16.0}, "how_its_cells_were_made": "The learned potential PET-MAD-S 1.6 cooled 6 melts of about 100 atoms (starting temperature 2100 to 2600 K) at 17 to 190 K/ps, with its pressure corrected to DFT's, to 45% of their starting temperature, and then to 300 K in a few ps. VASP, in r²SCAN at one k-point, without spin, then relaxed each glass's atoms and volume at 0 K. So fast a quench leaves more disorder than a real glass has, and the composition may really crystallise or unmix.", "cell": "Number 5 of 5. One cell's values scatter about the glass's.", "atoms_in_the_cell": {"Mo": 72, "Ta": 12, "Ti": 16}, "structure": {"method": "A learned potential's quench, relaxed in r²SCAN by VASP.", "cubic_cell_side_angstrom": 11.808, "positions_angstrom": {"Mo": [[3.12, 10.18, 4.05], [5.76, 4.99, 2.45], [4.47, 6.42, 0.21], [0.92, 11.63, 11.28], [4.16, 0.65, 8.05], [6.67, 0.86, 7.55], [1.71, 0.32, 5.54], [4.34, 9.34, 1.86], [7.97, 10.93, 11.07], [7.63, 8.71, 9.67], [2.69, 2.78, 6.31], [0.98, 9.71, 9.45], [6.25, 6.54, 4.52], [8.4, 6.01, 2.58], [5.17, 3.13, 6.98], [7.51, 4.23, 4.91], [0.92, 5.0, 5.67], [7.0, 6.45, 11.42], [2.4, 7.72, 8.4], [11.06, 7.25, 4.24], [8.7, 8.62, 0.7], [2.95, 11.33, 1.26], [10.35, 4.66, 3.48], [9.31, 4.34, 0.88], [8.46, 10.64, 8.12], [7.26, 10.96, 5.34], [5.96, 5.67, 6.89], [3.63, 5.06, 4.84], [3.53, 1.11, 10.76], [1.07, 2.78, 10.27], [5.42, 0.21, 3.03], [3.82, 7.18, 3.22], [5.1, 2.99, 4.24], [5.44, 11.72, 0.38], [1.83, 6.43, 0.7], [3.51, 3.79, 11.59], [11.09, 0.21, 4.73], [0.23, 7.27, 10.08], [2.03, 7.51, 5.18], [4.76, 2.25, 1.4], [3.49, 10.43, 9.78], [3.38, 5.47, 7.42], [5.93, 2.28, 9.96], [10.57, 2.28, 11.42], [5.58, 9.33, 4.3], [7.68, 6.31, 8.75], [0.39, 4.18, 1.28], [8.42, 1.32, 9.66], [10.38, 9.56, 2.72], [10.44, 2.97, 8.78], [3.12, 1.37, 3.44], [9.53, 6.84, 10.85], [7.15, 1.73, 5.17], [10.85, 0.47, 9.45], [6.41, 7.63, 2.0], [0.08, 9.24, 0.52], [6.42, 3.93, 0.25], [11.4, 4.91, 10.8], [8.87, 0.03, 3.49], [3.16, 4.28, 2.33], [1.25, 5.77, 3.26], [10.35, 4.23, 6.31], [9.74, 8.22, 8.26], [4.36, 7.83, 6.12], [2.67, 5.76, 10.06], [1.45, 8.57, 2.53], [0.15, 2.11, 6.86], [7.91, 1.64, 0.48], [7.13, 8.3, 6.71], [3.22, 3.1, 8.94], [8.45, 4.07, 10.3], [0.96, 4.78, 8.21]], "Ta": [[7.24, 10.41, 2.0], [10.96, 6.83, 1.48], [7.86, 3.65, 7.67], [4.96, 7.64, 9.15], [1.7, 1.93, 1.13], [0.82, 2.78, 3.93], [5.7, 9.04, 11.53], [1.64, 0.63, 8.51], [2.55, 9.94, 6.9], [9.66, 9.58, 5.76], [8.24, 8.44, 3.83], [8.88, 6.5, 6.01]], "Ti": [[11.51, 10.73, 7.35], [0.72, 11.5, 2.65], [9.35, 0.83, 6.82], [5.46, 10.06, 7.36], [5.44, 4.82, 9.49], [10.56, 2.01, 2.16], [2.68, 8.6, 11.38], [6.01, 11.26, 9.71], [4.58, 0.35, 5.52], [10.25, 5.6, 8.45], [9.95, 11.49, 0.74], [10.27, 9.75, 10.32], [9.79, 2.42, 4.7], [0.07, 7.66, 6.94], [7.72, 2.83, 2.7], [0.5, 9.68, 4.83]]}}, "density": {"method": "The volume that VASP's r²SCAN gave after the learned potential's quench.", "known_error": "Against 31 measured amorphous metals it was 3% high on average, and its root-mean-square error in a change was 9%.", "g_per_cm3": 9.93}, "resistivity": {"method": "Calculated by the Kubo–Greenwood formula, in r²SCAN without spin, by our plane-wave PAW DFT code, at 500 eV on a shifted 3×3×3 mesh. The formula's delta function is broadened to a half-width of 0.1 eV at 1/e of its height. The conductivity is averaged over the axes. The structure is VASP's relaxed one, with no thermal motion, so the temperature enters only by the Fermi function. Spin–orbit coupling, localisation beyond the cell, and a real sample's impurities, voids and surfaces are left out.", "known_error": "It narrowly missed our bar on 93 measured amorphous metals with under 40% of Mn, Fe and Co. It was about 10% low on average, and the root-mean-square error of the logarithm was 26% (32% among films), against 53% for one constant. By a split made afterwards, the 71 that are based on transition metals give 21% against 28%, with 83% of clearly different pairs in the right order, where our bar is 85%. All ten that measure over 300 µΩ cm came out at 0.4 to 0.7 of that. Only one of the 93 held nitrogen, and none was a boride or phosphide of an early transition metal.", "at_300_k_microohm_cm": 117.0, "at_other_broadenings_microohm_cm": {"0.05 eV": 114.0, "0.2 eV": 116.0, "0.4 eV": 113.0}, "notes_on_the_results": {"cautions": ["Among the checked alloys that were calculated at 100 to 200 µΩ cm, one constant did as well as this method (22%), so a small difference from another such alloy may not be real."]}}, "density_of_states": {"method": "Our sums over the same levels, in r²SCAN without spin, by our plane-wave PAW DFT code, each broadened by exp(−x²/s²) with s = 0.15 eV, and counting both spins.", "known_error": "It wasn't checked against measurements. A measured Sommerfeld coefficient is larger than the bare one, by the electrons' coupling to vibrations and spins.", "at_the_fermi_level_per_ev_and_atom": 0.88}, "run_times": ["r²SCAN ground state and Kubo–Greenwood sums in our DFT code (100 atoms): 400 s on 16 vCPUs (AMD EPYC)."]}